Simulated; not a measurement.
{"series": "Mn in place of Mo at the interfaces of MoSi2 (C11b)", "what_changes": "the other material or the faces that meet", "about": "These values are gathered from the members' own records, and the series may have further members that aren't given here. A pair of members is compared in the methods that have both. The methods disagree on it if two put it in opposite orders, each by more than any stated margin, and it's otherwise too close to tell if one is within that margin. Signs are counted likewise. A percentage is null where the mean size is within the margin. Agreement between methods doesn't show that they're right.", "quantities": [{"quantity": "segregation energy, in eV: the guest's lowest form at the interface less its lowest in the bulk, so negative where it's bound", "methods_and_checks": ["r²SCAN relaxations, from a learned potential's search, with the other methods as single points on those structures, scaled to their own lattices. They're at 0 K, with one guest in a small periodic cell. A guest is kept to its named sort of site, in the bulk too, though it may prefer another. In our tests on 6 cases at interfaces, twice the area moved the lowest segregation energy by 0.04 eV on average (8% of the mean size, and at most 0.11 eV), and the change in the work of separation by 0.07 eV on average (8% of the mean size, and at most 0.18 eV). Harder searches on other potentials found a form over 0.05 eV lower, in the bulk or at the interface, in none of 20 random cases, and on the faces in 4 of 20. None of those tests had a compound wire or SiO2. The perfect crystal's energy, from which a segregation energy counts, is corrected to a cell of 432 sites, by a method's own change there, or else by that of r²SCAN (or RPBE, for RPBE+D4). In MoSi2 and WSi2 a defect's energy can converge slowly with the cell's size. So a weak binding's sign may differ at a lower coverage. Too few measurements could be compared to pass or fail our segregation energies at interfaces. Against the only one, a loosely measured enthalpy at Al's interface with Al₂O₃, r²SCAN bound the guest too weakly, by 57% of the measured size."], "members": [{"member": "coincidence interface of tetragonal MoSi2(110) with β-Si3N4(0001)", "r²SCAN": -1.84, "PBEsol": -1.87, "RPBE": -1.7}, {"member": "coincidence interface of tetragonal MoSi2(110) with N-terminated TiN(111)", "r²SCAN": -1.8, "RPBE": -1.17}, {"member": "coincidence interface of tetragonal MoSi2(110) with Si-terminated 3C-SiC(111)", "r²SCAN": -1.23, "PBEsol": -1.27, "RPBE": -1.17}, {"member": "coincidence interface of tetragonal MoSi2(110) with Ti(0001)", "r²SCAN": -0.8, "PBEsol": -0.81, "RPBE": -0.81}, {"member": "coincidence interface of tetragonal MoSi2(110) with Ti-terminated TiN(111)", "r²SCAN": -0.74, "PBEsol": -0.57, "RPBE": -0.61}, {"member": "coincidence interface of tetragonal MoSi2(110) with Ta-terminated WC-type TaN(0001)", "r²SCAN": -0.98, "PBEsol": -0.82, "RPBE": -0.83}, {"member": "coincidence interface of tetragonal MoSi2(110) with O-terminated α-quartz SiO2(0001)", "r²SCAN": -2.01, "RPBE": -1.43}], "agreement": {"margin": 0.05, "RPBE against r²SCAN": {"on_each_member's_sign": {"agree": 7, "disagree": 0}, "on_each_pair's_order": {"agree": 17, "disagree": 1, "too_close_to_tell": 3}, "mean_difference": 0.24, "mean_absolute_difference_as_percent_of_the_mean_size": 18.1, "mean_absolute_difference_in_changes_between_members_as_percent_of_their_mean_size": 44.4}, "PBEsol against r²SCAN": {"on_each_member's_sign": {"agree": 5, "disagree": 0}, "on_each_pair's_order": {"agree": 9, "disagree": 0, "too_close_to_tell": 1}, "mean_difference": 0.05, "mean_absolute_difference_as_percent_of_the_mean_size": 7.3, "mean_absolute_difference_in_changes_between_members_as_percent_of_their_mean_size": 23.2}}}, {"quantity": "change in the ideal work of separation, in eV for each guest, when the interface is parted into two free faces, with the guest on the face of the wire", "methods_and_checks": ["r²SCAN relaxations, from a learned potential's search, with the other methods as single points on those structures, scaled to their own lattices. They're at 0 K, with one guest in a small periodic cell. A guest is kept to its named sort of site, in the bulk too, though it may prefer another. In our tests on 6 cases at interfaces, twice the area moved the lowest segregation energy by 0.04 eV on average (8% of the mean size, and at most 0.11 eV), and the change in the work of separation by 0.07 eV on average (8% of the mean size, and at most 0.18 eV). Harder searches on other potentials found a form over 0.05 eV lower, in the bulk or at the interface, in none of 20 random cases, and on the faces in 4 of 20. None of those tests had a compound wire or SiO2. This sort missed its lab check, of the sign of a guest's effect on adhesion. With the guest in the lowest form that counted on either face, r²SCAN (in some cases r²SCAN+rVV10) had the right sign in 12 of 13 cases where it lowers a measured adhesion, and in 6 of 11 where it raises one (3 of 11 before we found values on oxides' faces unsound, and stopped counting them). With the guest kept on the wire's face those were 9 of 13 and 9 of 11. Most of the measurements are loose, and a bare face can be far more reactive than a real one."], "members": [{"member": "coincidence interface of tetragonal MoSi2(110) with β-Si3N4(0001)", "note": "So its faces are metastable, and the value of a guest that disturbs them is unsure by up to about 0.3 eV. The bare Si3N4 is rough and soft. ", "r²SCAN": 0.51, "PBEsol": 0.96, "RPBE": 0.7}, {"member": "coincidence interface of tetragonal MoSi2(110) with N-terminated TiN(111)", "r²SCAN": -0.61, "RPBE": -0.54}, {"member": "coincidence interface of tetragonal MoSi2(110) with Si-terminated 3C-SiC(111)", "r²SCAN": -0.13, "PBEsol": 0.44, "RPBE": 0.21}, {"member": "coincidence interface of tetragonal MoSi2(110) with Ti(0001)", "r²SCAN": -0.57, "PBEsol": -0.03, "RPBE": -0.16}, {"member": "coincidence interface of tetragonal MoSi2(110) with Ti-terminated TiN(111)", "r²SCAN": -0.64, "PBEsol": -0.3, "RPBE": -0.37}, {"member": "coincidence interface of tetragonal MoSi2(110) with Ta-terminated WC-type TaN(0001)", "r²SCAN": -0.39, "PBEsol": -0.06, "RPBE": -0.15}, {"member": "coincidence interface of tetragonal MoSi2(110) with O-terminated α-quartz SiO2(0001)", "r²SCAN": -0.33, "RPBE": -0.17}], "agreement": {"margin": 0.05, "RPBE against r²SCAN": {"on_each_member's_sign": {"agree": 6, "disagree": 1}, "on_each_pair's_order": {"agree": 16, "disagree": 0, "too_close_to_tell": 5}, "mean_difference": 0.24, "mean_absolute_difference_as_percent_of_the_mean_size": 52.8, "mean_absolute_difference_in_changes_between_members_as_percent_of_their_mean_size": 31.4}, "PBEsol against r²SCAN": {"on_each_member's_sign": {"agree": 3, "disagree": 1, "too_close_to_tell": 1}, "on_each_pair's_order": {"agree": 9, "disagree": 0, "too_close_to_tell": 1}, "mean_difference": 0.446, "mean_absolute_difference_as_percent_of_the_mean_size": 99.6, "mean_absolute_difference_in_changes_between_members_as_percent_of_their_mean_size": 24.8}}}, {"quantity": "change in the ideal work of separation, in eV for each guest, when the interface is parted into two free faces, with the guest on the face of the other material", "methods_and_checks": ["r²SCAN relaxations, from a learned potential's search, with the other methods as single points on those structures, scaled to their own lattices. They're at 0 K, with one guest in a small periodic cell. A guest is kept to its named sort of site, in the bulk too, though it may prefer another. In our tests on 6 cases at interfaces, twice the area moved the lowest segregation energy by 0.04 eV on average (8% of the mean size, and at most 0.11 eV), and the change in the work of separation by 0.07 eV on average (8% of the mean size, and at most 0.18 eV). Harder searches on other potentials found a form over 0.05 eV lower, in the bulk or at the interface, in none of 20 random cases, and on the faces in 4 of 20. None of those tests had a compound wire or SiO2. This sort missed its lab check, of the sign of a guest's effect on adhesion. With the guest in the lowest form that counted on either face, r²SCAN (in some cases r²SCAN+rVV10) had the right sign in 12 of 13 cases where it lowers a measured adhesion, and in 6 of 11 where it raises one (3 of 11 before we found values on oxides' faces unsound, and stopped counting them). With the guest kept on the wire's face those were 9 of 13 and 9 of 11. Most of the measurements are loose, and a bare face can be far more reactive than a real one."], "members": [{"member": "coincidence interface of tetragonal MoSi2(110) with β-Si3N4(0001)", "note": "So its faces are metastable, and the value of a guest that disturbs them is unsure by up to about 0.3 eV. The bare Si3N4 is rough and soft. "}, {"member": "coincidence interface of tetragonal MoSi2(110) with Si-terminated 3C-SiC(111)", "r²SCAN": 1.4, "PBEsol": 2.3, "RPBE": 1.6}, {"member": "coincidence interface of tetragonal MoSi2(110) with Ti(0001)", "r²SCAN": 1.65, "PBEsol": 2.85, "RPBE": 2.21}, {"member": "coincidence interface of tetragonal MoSi2(110) with Ti-terminated TiN(111)", "r²SCAN": 1.51, "PBEsol": 2.49, "RPBE": 1.81}, {"member": "coincidence interface of tetragonal MoSi2(110) with Ta-terminated WC-type TaN(0001)", "PBEsol": 2.27, "RPBE": 1.47}]}]}